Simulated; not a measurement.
{"formula": "NdVO4", "space_group": "I4_1/amd", "property": "a lanthanide's 4f levels, the gap with them, and whether a valence holds", "method": {"name": "r²SCAN+U on the 4f shell, starting from the crystal as relaxed in r²SCAN", "program": "our DFT code", "settings": {"U": 5, "valence": 3}, "run_in": "r²SCAN+U, with Nd³⁺ and U = 5 eV", "in_general": "The crystal is recalculated, unmoved, with U on the 4f electrons, their spins usually parallel, without spin–orbit coupling or multiplets. Gaps are mostly too narrow: at U = 5 eV, EuO gets 0.3 eV in its measured cell, against 0.9 measured (Steeneken, arXiv:1203.6771), and less if relaxed without U. Trivalent ions' 4f levels lie 1.5 to 2.5 eV too low against anions' states, which widens Ce³⁺'s gaps. Our DFT code or VASP gives the states and their weights on the 4f shell, and our own scripts steer the shell to its valence and read the levels from those weights.", "caveats": ["Against an anion's states this method often puts a trivalent ion's 4f levels 1.5 to 2.5 eV too low, as measured gaps show. So the filled one may really lie above them.", "The U of 5 eV was chosen here among published values, partly by the measured gaps of the lanthanides' sesquioxides, which may have included this crystal.", "Our PAW files hold the 4f electrons of Nd in the core, as those of a trivalent ion, so its 4f moments and levels are left out unless a method treats that shell by name."]}, "notes": ["Which orbitals are filled was chosen by a search in PBEsol+U, which doesn't prove that no filling is lower."], "structure": {"origin_choice": 2, "cell": {"a": 7.362, "c": 6.437}, "sites": [["Nd", "4a", 0, 0.75, 0.125], ["V", "4b", 0, 0.25, 0.375], ["O", "16h", 0, 0.0708, 0.2062]], "relaxed_in": "r²SCAN", "starting_structure": "a measured one from the Crystallography Open Database"}, "values": {"band_gap_with_the_4f_electrons_by_r²SCAN+U_in_eV": 3.35, "position_of_the_highest_filled_4f_level_by_r²SCAN+U_in_eV": -1.8, "position_of_the_lowest_empty_4f_level_by_r²SCAN+U_in_eV": 5.1, "whether_the_4f_shell_keeps_its_valence_in_r²SCAN+U": true}, "notes_on_the_results": {"notes": ["4f levels: our DFT code calculated the crystal again in r²SCAN+U, with U − J = 5 eV on Nd's 4f electrons, which are in the valence, without spin–orbit coupling and without moving an atom. It started Nd as Nd³⁺, 4f³, with all 4f spins parallel.", "The shell keeps that count. Its empty orbitals take 0.14 electrons more, by mixing with the neighbours' states.", "The highest filled 4f level is centred 1.8 eV below the top of the filled states that are less than half 4f, and the lowest empty one 5.1 eV above that top. Against an anion's states this method often puts a trivalent ion's 4f levels 1.5 to 2.5 eV too low, as measured gaps show. So the filled one may really lie above them.", "Band gap with the 4f electrons: 3.35 eV, from states that are 0% 4f to states that are 0% 4f.", "The spin moment on Nd is 2.91 μB, and the net spin moment 3.00 μB per formula unit. By Hund's rules the free ion has an orbital moment too, which is left out here, and which opposes the spin, for J = 9/2 and gJ = 3.27 μB."]}, "run_times": {"this_calculation": ["Our DFT code, r²SCAN+U ground state and band edges, after a search of 4f occupations in PBEsol+U (12 atoms, 32 k-points, spin-polarised): 61 s on 16 vCPUs (Intel Xeon)."]}}